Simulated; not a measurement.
{"formula": "Ba2IrO3", "space_group": "Immm", "property": "plasma frequency and Fermi velocity", "method": {"name": "r²SCAN", "program": "The DFT code and BoltzTraP2 26.3.1", "known_error": "In our tests on 28 metals, its plasma frequencies missed the measured ones by 13% in the median and were mostly too high, most of all in the magnets Fe and FeSn, at 1.7 and 2.6 times the measured."}, "notes": ["BoltzTraP2 interpolated the bands from 870 irreducible k-points. The sums over the Fermi surface are at 300 K, without spin–orbit coupling. The plasma frequency is Drude's, unscreened. All electrons are taken to have one mean free path λ, which isn't calculated. Correlations that make electrons heavier are left out."], "caution": "Some of these results are doubtful; see the notes after them.", "values": {"plasma_frequency_eV": 3.05, "rms_fermi_velocity_1e5_m_per_s": 4.84, "resistivity_times_mean_free_path_1e-16_ohm_m2": 25.8, "lowest_plasma_frequency_eV": 0.18, "highest_plasma_frequency_eV": 5.23, "resistivity_times_mean_free_path_along_best_axis_1e-16_ohm_m2": 8.79, "resistivity_times_mean_free_path_along_worst_axis_1e-16_ohm_m2": null}, "structure": {"cell": {"a": 3.887, "b": 4.021, "c": 13.399}, "sites": [["Ba", "4i", 0, 0, 0.3537], ["Ir", "2a", 0, 0, 0], ["O", "2b", 0, 0.5, 0.5], ["O", "4i", 0, 0, 0.1557]], "relaxed_in": "r²SCAN", "starting_structure": "a calculated one from the Alexandria database"}, "ground_state": {"method": "r²SCAN", "program": "dft", "energy_above_hull_meV_per_atom": 63, "magnetic_order": "none"}, "notes_on_the_results": {"notes": ["The plasma frequency is 5.23 eV along a, 0.75 along b and 0.18 along c, with a root mean square of 3.05. On their own k-mesh, these sums have 0.27 states per eV and atom at the Fermi level.", "The resistivity times λ is 8.79 × 10⁻¹⁶ Ω m² along a, 409 along b and 6400 along c, with a harmonic mean of 25.8. A product of over 999 isn't given as a value, since it is only rough, and the k-mesh's noise can make it far too low.", "A plasma frequency under 0.2 eV may be mostly the k-mesh's noise.", "Its free electrons move almost only along one direction. Such a metal often opens a gap by a Peierls distortion, which needs a larger cell or less symmetry than the relaxation allows.", "The remaining notes are on the crystal's structure and ground state.", "Spin–orbit coupling takes the ground state's density of states at the Fermi level from 0.27 to 0.34 per eV per atom."]}, "run_times": {"this_property": ["r²SCAN single point with band energies (6 atoms, 392 k-points, bands at 130 k-points): 11 s on 4 vCPUs (AMD EPYC).", "r²SCAN single point with band energies, 4 runs (6 atoms, 392 k-points): from 9 s to 11 s (both of those: bands at 320 k-points) on 16 vCPUs (AMD EPYC), summing to 41 s.", "BoltzTraP2, band interpolation and Boltzmann transport, 3 runs (6 atoms, 2 bands): from 3 s (130 irreducible k-points) to 5 s (870 irreducible k-points) on 4 vCPUs (AMD EPYC), summing to 11 s.", "Together these used 12 vCPU-minutes."]}}